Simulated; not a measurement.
{"formula": "ScP", "space_group": "P6_3/mmc", "property": "Bader charges", "method": {"name": "r²SCAN, with Bader's analysis of the density", "program": "our DFT code", "known_error": "In our tests on over 100 crystals, our DFT code's and VASP's mean charges of an element differed by 0.01 e in the median, and by about 0.3 e at most, in perchlorates, where our DFT code's match a calculation with all the electrons."}, "notes": ["Sites are numbered by element in the order of the structure's list, and are given only where an element's atoms differ by 0.05 e or more.", "A Bader charge is not an oxidation state: in a salt it's usually smaller, and in an alloy it also counts how the atoms share the space.", "Our own script averages the atoms' charges, and gives any maximum of the density on a bond between two like atoms of a non-metal or metalloid to those atoms.", "Electrons between the atoms, as in an electride, count as an atom's unless the density has a maximum there."], "structure": {"cell": {"a": 3.747, "c": 12.592}, "sites": [["Sc", "4f", "1/3", "2/3", 0.6215], ["P", "2a", 0, 0, 0], ["P", "2c", "1/3", "2/3", 0.25]], "relaxed_in": "r²SCAN", "starting_structure": "a calculated one from the Alexandria database"}, "values": {"mean_charges_e": {"Sc": 1.71, "P": -1.71}, "charges_of_unlike_sites_e": {"P1": -1.74, "P2": -1.68}, "mean_basin_volumes_Å3": {"Sc": 10.6, "P": 27.7}}, "ground_state": {"method": "r²SCAN", "program": "our DFT code", "energy_above_hull_meV_per_atom": 57, "magnetic_order": "none"}, "notes_on_the_results": {"notes": ["The remaining notes are on the crystal's structure and ground state.", "The crystal lies 57 meV per atom above another structure of this formula, a measured one (COD 2310238) in space group Fm-3m."]}, "run_times": {"this_property": ["Our DFT code, r²SCAN single point with Bader charges (8 atoms, 676 k-points): 11 s on 4 vCPUs (Intel Xeon)."]}}